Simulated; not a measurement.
{"molecule": "WCpH", "what": "How (cyclopentadienyl)hydridotungsten ionises, takes up an electron and breaks into ions, in the gas", "formula": "C5H6W", "ligands": {"Cp": "cyclopentadienyl"}, "about": "Each species is calculated as one molecule in vacuum, in its lowest form found. Molecules are chosen to fill series, and some have never been made.", "series": ["The ions of MCpH, in the gas", "The ions of WHX, in the gas", "The ions of WCpₙH, in the gas", "The ions of WCp₂₋ₙHₙ, in the gas", "The ions of WCpHₙ, in the gas", "Ions by the loss of Cp from MCpH, in the gas", "Ions by the loss of X from WHX, in the gas", "Ions by the loss of Cp from WCpHₙ, in the gas", "Ions by the loss of H from MCpH, in the gas", "Ions by the loss of H from WHX, in the gas", "Ions by the loss of H from WCpₙH, in the gas"], "method": {"program": "PySCF 2.15.1, with density fitting. Our own code converges most of its orbitals, by direct minimisation, moves the atoms, and does some of its sums in a faster order.", "structures": "Relaxed in ωB97X-D3(BJ) and def2-TZVP (def2-SVP on C and H past 12 atoms), with core potentials beyond Kr, and with diffuse s and p functions for an anion. Differences of its forces gave the harmonic vibrations. Hirshfeld's charges and spins rest on spherical, spin-restricted Hartree–Fock atoms in their ground configurations, with fractional fillings.", "search": "A neutral's shapes, conformers and spins were searched with the learned potential OrbMol-v2, and then with DFT. Each ion was relaxed in its likely spins, first in def2-SVP, from the neutral's structure, from forms that the potential proposed and, with up to 8 atoms, from stretched and bent ones. It's the lowest form that any start reached, even if its bonds changed. Other isomers weren't searched for, and may lie lower.", "energies": "Differences of single points on those structures, with all electrons and scalar relativity (X2C), in x2c-TZVPPall with diffuse s, p and d functions (on H, x2c-TZVPall with a diffuse s). Each electronic state is the lowest found in ωB97X-D3(BJ), and the other methods start from it. Open shells are unrestricted, and so is a singlet where that was found to lower it. The main method is ωB97M-V, whose VV10 term is added after convergence, and B2GP-PLYP is a double hybrid. Each species has the spin that is lowest in ωB97M-V, unless all three other functionals put another lower. PBE0, and r²SCAN more so, tend to spread a hole or an extra electron too widely, which makes such ions too stable. An anion counts only if it holds its electron, in ωB97M-V and at its own structure, since the energy of one that doesn't depends on the basis.", "CCSD(T)": "On BHandHLYP's determinant of the same state, in x2c-QZVPPall with diffuse s to f functions (on H, x2c-TZVPPall with diffuse s and p). The empty orbitals are cut to the natural ones with fillings over about 10⁻⁴, and MP2 adds the rest. The valence is correlated, with the outer core of groups 1 to 12 and the filled d shell of groups 13 and 14. It isn't extrapolated to a complete basis.", "shared_terms": "Every method's value includes the same spin–orbit shift, from two-component X2C with Boettger's screening, in a split-valence basis, with 30% exact and 70% non-collinear Slater exchange, whose spin part is scaled where a transition metal's spin would otherwise change. In tests that scaling itself lowered a state by up to 0.14 eV (2% of an ionisation energy), and which states had it isn't recorded. The shift can also miss much of a degenerate level's lowering, which matters most in small radicals of heavy metals. Adiabatic values and thresholds are for 0 K, with the same unscaled zero-point energies. Vertical ones have none. An affinity is positive where the anion lies below the neutral.", "neutrals_whose_search_was_refined_in_PBE0-D3(BJ)_in_dft": ["Cp"]}, "checks_against_measurements": ["On 24 measured vertical ionisation energies of transition metals' compounds (d⁰ and d¹⁰ halides and oxides, metallocenes and two carbonyls), ωB97M-V is off by a mean of 0.22 eV (2.3%), which passes the limit of 5% that was set beforehand, as do its trends. It had no case like this one, so this counts as unchecked.", "On 23 measured adiabatic ionisation energies of transition metals' compounds (small oxides, carbonyls, Cp compounds and three monofluorides), ωB97M-V is off by a mean of 0.22 eV (2.9%), which passes the limit of 5% that was set beforehand, as do its trends. It had no case like this one, so this counts as unchecked.", "On 36 measured adiabatic electron affinities of transition metals' compounds (mostly oxides and carbonyls, with only two halides), ωB97M-V is off by a mean of 0.20 eV (9.8%), which passes the limit of 12% that was set beforehand, as do its trends. It had no case like this one, so this counts as unchecked.", "On 14 measured vertical detachment energies (two thirds of them of metal halides' closed-shell anions), ωB97M-V is off by a mean of 0.13 eV (2.7%), but that is too few to judge. It gave no value for 1 more. Its mean signed error is -2.0%, and its largest is 0.22 eV. Its differences between related molecules are 17% off, and 5 of the 5 that are clearly not zero have the right sign. The other methods' mean errors are PBE0-D3(BJ) 11.1% on 14, r²SCAN-D4 15.0% on 14, B2GP-PLYP-D3(BJ) 5.4% on 14, CCSD(T) 1.2% on 14.", "On 16 measured thresholds of dissociative ionisation (of halomethanes, three hydrides and three carbonyls), ωB97M-V is off by a mean of 0.25 eV (2.1%), which passes the limit of 3% that was set beforehand, as do its trends. It had no case like this one, so this counts as unchecked.", "Vertical affinities and the other thresholds have no check of their own."], "check_of_the_search": "120 of these molecules, of up to 25 atoms, were drawn at random and calculated again from other starts, with twice the search. Of 63 main-group ones, 59 kept their ionisation energies and adiabatic affinity within 0.05 eV (about 0.5% of an ionisation energy), and in 1 a value changed by over 0.2 eV or only one search found the ion. Of 57 with a transition metal, 54 kept their ionisation energies and adiabatic affinity within 0.05 eV (about 0.5% of an ionisation energy), and in none a value changed by over 0.2 eV or only one search found the ion.", "check_in_a_second_code": "Psi4 1.11 repeated ωB97M-V's single points for 56 small molecules drawn at random, from its own first guess and with no search for the electronic state. Of 99 adiabatic ionisation energies and affinities, 88 agree within 0.02 eV (about 0.2% of an ionisation energy, or 1% of an affinity), and 9 differ by over 0.1 eV. In 8 of those Psi4's total energies are the higher, as they would be if it stopped in a higher state. The median difference is 0.3 meV. ", "doubts": ["Some of these results are doubtful; see the notes after them."], "ionisation": {"vertical_ionisation_energy": {"eV": {"ωB97M-V": 6.47, "PBE0-D3(BJ)": 6.42, "r²SCAN-D4": 6.43, "B2GP-PLYP-D3(BJ)": 6.53, "CCSD(T)": 6.55}, "agreement": "They agree on its sign, and span 0.13 eV (2% of ωB97M-V's).", "of_which_eV": {"spin–orbit": 0.03}}, "adiabatic_ionisation_energy": {"eV": {"ωB97M-V": 6.31, "PBE0-D3(BJ)": 6.26, "r²SCAN-D4": 6.27, "B2GP-PLYP-D3(BJ)": 6.35, "CCSD(T)": 6.36}, "agreement": "They agree on its sign, and span 0.10 eV (2% of ωB97M-V's).", "of_which_eV": {"zero-point": 0.06, "spin–orbit": 0.05}}, "the_ion's_relaxation_from_the_neutral's_structure_in_ωB97M-V_eV": -0.24, "the_orbital_that_is_emptied_in_ωB97M-V": {"percent_on": {"W 5d": 78, "C 2p": 20}, "rms_radius_Å": 1.6, "without_that_electron_it_is_a": "quartet"}}, "attachment": {"vertical_electron_affinity": {"eV": {"ωB97M-V": 0.71, "PBE0-D3(BJ)": 0.64, "r²SCAN-D4": 0.69, "B2GP-PLYP-D3(BJ)": 0.78, "CCSD(T)": 0.91}, "agreement": "They agree on its sign, and span 0.27 eV (38% of ωB97M-V's).", "of_which_eV": {"spin–orbit": 0.05}}, "adiabatic_electron_affinity": {"eV": {"ωB97M-V": 0.77, "PBE0-D3(BJ)": 0.68, "r²SCAN-D4": 0.74, "B2GP-PLYP-D3(BJ)": 0.91, "CCSD(T)": 0.97}, "agreement": "They agree on its sign, and span 0.29 eV (38% of ωB97M-V's).", "of_which_eV": {"zero-point": 0.04, "spin–orbit": 0.05}}, "anion's_vertical_detachment_energy": {"eV": {"ωB97M-V": 0.75, "PBE0-D3(BJ)": 0.67, "r²SCAN-D4": 0.72, "B2GP-PLYP-D3(BJ)": 0.89, "CCSD(T)": 0.94}, "agreement": "They agree on its sign, and span 0.27 eV (36% of ωB97M-V's).", "of_which_eV": {"spin–orbit": 0.04}}, "the_ion's_relaxation_from_the_neutral's_structure_in_ωB97M-V_eV": -0.02, "the_extra_electron's_orbital_in_the_relaxed_anion_in_ωB97M-V": {"percent_on": {"W 5d": 56, "W 6s": 35, "beyond the free atoms' filled and partly filled shells": 5}, "rms_radius_Å": 1.9, "without_that_electron_it_is_a": "triplet"}}, "breaking": {"a_threshold_is": "The least energy that an electron has to bring, for two parts at rest in their lowest forms. An ion can appear later than that, since no barrier or rate of breaking is calculated, and attachment happens only at the molecule's resonances, which aren't calculated either. A negative threshold means that the step gives out energy. To break a bond into neutrals or an ion pair, an electron usually has to excite the molecule first, which can take several eV more than the energy given. Only the breaks that are listed were calculated, and another, such as one within a ligand or the loss of H2 or HX, may need less.", "breaks": [{"parts": [{"species": "WH", "name": "tungsten monohydride", "spins": {"WH": "sextet", "WH⁺": "quintet", "WH⁻": "quintet"}, "in_ωB97M-V_eV": {"adiabatic ionisation energy": 7.92, "adiabatic electron affinity": 0.99}}, {"species": "Cp", "name": "cyclopentadienyl radical", "spins": {"Cp": "doublet", "Cp⁺": "triplet", "Cp⁻": "singlet"}, "in_ωB97M-V_eV": {"adiabatic ionisation energy": 8.32, "adiabatic electron affinity": 1.78}}], "thresholds": [{"bond dissociation energy at 0 K": "WCpH → WH + Cp", "eV": {"ωB97M-V": 4.13, "PBE0-D3(BJ)": 3.99, "r²SCAN-D4": 3.86, "B2GP-PLYP-D3(BJ)": 4.46, "CCSD(T)": 4.15}, "agreement": "They agree on its sign, and span 0.60 eV (15% of ωB97M-V's).", "of_which_eV": {"zero-point": -0.16, "spin–orbit": 0.19}}, {"dissociative ionisation": "e⁻ + WCpH → WH⁺ + Cp + 2 e⁻", "eV": {"ωB97M-V": 12.05, "PBE0-D3(BJ)": 12.11, "r²SCAN-D4": 12.07, "B2GP-PLYP-D3(BJ)": 12.36, "CCSD(T)": 12.13}, "agreement": "They agree on its sign, and span 0.31 eV (3% of ωB97M-V's).", "of_which_eV": {"zero-point": -0.15, "spin–orbit": -0.04}, "dissociation_energy_of_WCpH⁺_into_these_in_ωB97M-V_eV": 5.74}, {"dissociative ionisation": "e⁻ + WCpH → WH + Cp⁺ + 2 e⁻", "eV": {"ωB97M-V": 12.45, "PBE0-D3(BJ)": 12.23, "r²SCAN-D4": 12.06, "B2GP-PLYP-D3(BJ)": 12.64, "CCSD(T)": 12.55}, "agreement": "They agree on its sign, and span 0.58 eV (5% of ωB97M-V's).", "of_which_eV": {"zero-point": -0.08, "spin–orbit": 0.19}, "dissociation_energy_of_WCpH⁺_into_these_in_ωB97M-V_eV": 6.14}, {"dissociative attachment": "e⁻ + WCpH → WH⁻ + Cp", "eV": {"ωB97M-V": 3.14, "PBE0-D3(BJ)": 3.24, "r²SCAN-D4": 3.12, "B2GP-PLYP-D3(BJ)": 3.62, "CCSD(T)": 3.14}, "agreement": "They agree on its sign, and span 0.50 eV (16% of ωB97M-V's).", "of_which_eV": {"zero-point": -0.18, "spin–orbit": 0.01}, "dissociation_energy_of_WCpH⁻_into_these_in_ωB97M-V_eV": 3.92}, {"dissociative attachment": "e⁻ + WCpH → WH + Cp⁻", "eV": {"ωB97M-V": 2.35, "PBE0-D3(BJ)": 2.26, "r²SCAN-D4": 2.18, "B2GP-PLYP-D3(BJ)": 2.62, "CCSD(T)": 2.34}, "agreement": "They agree on its sign, and span 0.44 eV (19% of ωB97M-V's).", "of_which_eV": {"zero-point": -0.16, "spin–orbit": 0.19}, "dissociation_energy_of_WCpH⁻_into_these_in_ωB97M-V_eV": 3.12}, {"ion pair": "e⁻ + WCpH → WH⁺ + Cp⁻ + e⁻", "eV": {"ωB97M-V": 10.27, "PBE0-D3(BJ)": 10.38, "r²SCAN-D4": 10.38, "B2GP-PLYP-D3(BJ)": 10.52, "CCSD(T)": 10.32}, "agreement": "They agree on its sign, and span 0.25 eV (2% of ωB97M-V's).", "of_which_eV": {"zero-point": -0.15, "spin–orbit": -0.04}}]}, {"parts": [{"species": "WCp", "name": "(cyclopentadienyl)tungsten", "spins": {"WCp": "quartet", "WCp⁺": "quintet", "WCp⁻": "triplet"}, "in_ωB97M-V_eV": {"adiabatic ionisation energy": 6.2, "adiabatic electron affinity": 0.8}}, {"species": "H", "name": "hydrogen atom", "spins": {"H": "doublet", "H⁺": "singlet", "H⁻": "singlet"}, "in_ωB97M-V_eV": {"adiabatic ionisation energy": 13.45, "adiabatic electron affinity": 0.76}}], "thresholds": [{"bond dissociation energy at 0 K": "WCpH → WCp + H", "eV": {"ωB97M-V": 3.63, "PBE0-D3(BJ)": 3.43, "r²SCAN-D4": 3.48, "B2GP-PLYP-D3(BJ)": 3.52, "CCSD(T)": 3.53}, "agreement": "They agree on its sign, and span 0.20 eV (6% of ωB97M-V's).", "of_which_eV": {"zero-point": -0.17, "spin–orbit": -0.06}}, {"dissociative ionisation": "e⁻ + WCpH → WCp⁺ + H + 2 e⁻", "eV": {"ωB97M-V": 9.83, "PBE0-D3(BJ)": 9.66, "r²SCAN-D4": 9.7, "B2GP-PLYP-D3(BJ)": 9.82, "CCSD(T)": 9.84}, "agreement": "They agree on its sign, and span 0.18 eV (2% of ωB97M-V's).", "of_which_eV": {"zero-point": -0.12, "spin–orbit": 0.01}, "dissociation_energy_of_WCpH⁺_into_these_in_ωB97M-V_eV": 3.51}, {"dissociative ionisation": "e⁻ + WCpH → WCp + H⁺ + 2 e⁻", "eV": {"ωB97M-V": 17.08, "PBE0-D3(BJ)": 17.07, "r²SCAN-D4": 17.09, "B2GP-PLYP-D3(BJ)": 17.1, "CCSD(T)": 17.13}, "agreement": "They agree on its sign, and span 0.06 eV (0% of ωB97M-V's).", "of_which_eV": {"zero-point": -0.17, "spin–orbit": -0.06}, "dissociation_energy_of_WCpH⁺_into_these_in_ωB97M-V_eV": 10.77}, {"dissociative attachment": "e⁻ + WCpH → WCp⁻ + H", "eV": {"ωB97M-V": 2.83, "PBE0-D3(BJ)": 2.75, "r²SCAN-D4": 2.69, "B2GP-PLYP-D3(BJ)": 2.81, "CCSD(T)": 2.51}, "agreement": "They agree on its sign, and span 0.32 eV (11% of ωB97M-V's).", "of_which_eV": {"zero-point": -0.2, "spin–orbit": -0.09}, "dissociation_energy_of_WCpH⁻_into_these_in_ωB97M-V_eV": 3.6}, {"dissociative attachment": "e⁻ + WCpH → WCp + H⁻", "eV": {"ωB97M-V": 2.86, "PBE0-D3(BJ)": 2.85, "r²SCAN-D4": 2.81, "B2GP-PLYP-D3(BJ)": 3.01, "CCSD(T)": 2.8}, "agreement": "They agree on its sign, and span 0.21 eV (7% of ωB97M-V's).", "of_which_eV": {"zero-point": -0.17, "spin–orbit": -0.06}, "dissociation_energy_of_WCpH⁻_into_these_in_ωB97M-V_eV": 3.64}, {"ion pair": "e⁻ + WCpH → WCp⁺ + H⁻ + e⁻", "eV": {"ωB97M-V": 9.06, "PBE0-D3(BJ)": 9.07, "r²SCAN-D4": 9.02, "B2GP-PLYP-D3(BJ)": 9.31, "CCSD(T)": 9.12}, "agreement": "They agree on its sign, and span 0.29 eV (3% of ωB97M-V's).", "of_which_eV": {"zero-point": -0.12, "spin–orbit": 0.01}}]}], "notes": ["In ωB97M-V the lowest dissociative ionisation here is e⁻ + WCpH → WCp⁺ + H + 2 e⁻, at 9.83 eV. It's the lowest in the other methods too.", "In ωB97M-V the lowest dissociative attachment here is e⁻ + WCpH → WH + Cp⁻, at 2.35 eV. It's the lowest in the other methods too."]}, "structures": [{"species": "WCpH", "spin": "triplet", "⟨S²⟩_in_ωB97M-V": 2.01, "spins_relaxed": ["singlet", "triplet", "quintet"], "electronic_energies_of_other_low_spins_over_this_one_eV": {"singlet": {"ωB97M-V": 0.1, "PBE0-D3(BJ)": 0.13, "r²SCAN-D4": 0.1, "B2GP-PLYP-D3(BJ)": 0.11, "note": "This is a mixture of spins (⟨S²⟩ is 0.87 in ωB97M-V), so the pure singlet's gap may differ much. It's probably about twice as large."}, "quintet": {"ωB97M-V": 0.25, "PBE0-D3(BJ)": 0.28, "r²SCAN-D4": 0.27, "B2GP-PLYP-D3(BJ)": 0.43}}, "starts_relaxed": {"by the learned potential": 78, "by DFT": 4}, "in_ωB97X-D3(BJ)": {"parts": [{"part": "W", "count": 1, "Hirshfeld_charge_e": 0.31, "Hirshfeld_spin": 1.74}, {"part": "Cp", "count": 1, "distances_Å": {"W–C": [2.131, 2.191, 2.195, 2.308, 2.31]}, "Hirshfeld_charge_e": -0.13, "Hirshfeld_spin": 0.25}, {"part": "H", "count": 1, "distances_Å": {"W–H": 1.814}, "Hirshfeld_charge_e": -0.18, "Hirshfeld_spin": 0.01}], "angles_degrees": {"Cp–W–H": [171]}, "zero_point_energy_eV": 2.416, "atoms_Å": "W 0.000 0.000 0.000; C 0.807 -1.942 -0.629; C 0.694 -1.842 0.817; C 1.617 -0.801 1.242; C 2.285 -0.316 0.076; C 1.796 -1.002 -1.051; H 0.300 -2.652 -1.263; H 0.133 -2.501 1.461; H 1.826 -0.507 2.259; H 2.996 0.497 0.052; H 2.069 -0.795 -2.075; H -1.535 0.963 0.090"}}, {"species": "WCpH⁺", "spin": "quartet", "⟨S²⟩_in_ωB97M-V": 3.77, "spins_relaxed": ["doublet", "quartet"], "starts_relaxed": {"by the learned potential": 36, "by DFT": 4}, "in_ωB97X-D3(BJ)": {"parts": [{"part": "W", "count": 1, "Hirshfeld_charge_e": 0.69, "Hirshfeld_spin": 2.69}, {"part": "Cp", "count": 1, "distances_Å": {"W–C": [2.285, 2.291, 2.291, 2.3, 2.301]}, "Hirshfeld_charge_e": 0.42, "Hirshfeld_spin": 0.29}, {"part": "H", "count": 1, "distances_Å": {"W–H": 1.77}, "Hirshfeld_charge_e": -0.11, "Hirshfeld_spin": 0.02}], "angles_degrees": {"Cp–W–H": [178]}, "zero_point_energy_eV": 2.472, "atoms_Å": "W 0.000 0.000 0.000; C 1.569 -1.127 -1.231; C 0.814 -2.078 -0.490; C 1.040 -1.836 0.893; C 1.934 -0.736 1.006; C 2.260 -0.298 -0.306; H 1.596 -1.038 -2.308; H 0.168 -2.840 -0.905; H 0.592 -2.378 1.714; H 2.284 -0.294 1.928; H 2.901 0.535 -0.557; H -1.420 1.058 -0.001"}}, {"species": "WCpH⁻", "spin": "doublet", "⟨S²⟩_in_ωB97M-V": 0.76, "spins_relaxed": ["doublet", "quartet", "sextet"], "electronic_energies_of_other_low_spins_over_this_one_eV": {"quartet": {"ωB97M-V": 0.28, "PBE0-D3(BJ)": 0.17, "r²SCAN-D4": 0.14, "B2GP-PLYP-D3(BJ)": 0.42}}, "starts_relaxed": {"by the learned potential": 54, "by DFT": 7}, "in_ωB97X-D3(BJ)": {"parts": [{"part": "W", "count": 1, "Hirshfeld_charge_e": -0.14, "Hirshfeld_spin": 0.83}, {"part": "Cp", "count": 1, "distances_Å": {"W–C": [2.157, 2.213, 2.218, 2.316, 2.319]}, "Hirshfeld_charge_e": -0.63, "Hirshfeld_spin": 0.17}, {"part": "H", "count": 1, "distances_Å": {"W–H": 1.828}, "Hirshfeld_charge_e": -0.23, "Hirshfeld_spin": 0.0}], "angles_degrees": {"Cp–W–H": [176]}, "zero_point_energy_eV": 2.378, "atoms_Å": "W 0.000 0.000 0.000; C 0.856 -2.060 -0.635; C 0.734 -1.941 0.781; C 1.580 -0.838 1.206; C 2.194 -0.292 0.005; C 1.735 -1.065 -1.105; H 0.309 -2.753 -1.259; H 0.181 -2.612 1.422; H 1.841 -0.590 2.225; H 2.936 0.492 -0.040; H 1.965 -0.877 -2.143; H -1.342 1.238 0.084"}}], "notes_on_the_results": {"doubts": ["In the reference determinant of B2GP-PLYP-D3(BJ), WH⁻ is a mixture of spins (⟨S²⟩ is 6.48, against 6.00 for a pure quintet), which makes B2GP-PLYP-D3(BJ) less sure.", "The sextet of WCp lies too close to its quartet to be sure of its spin.", "WCp keeps 1 imaginary mode, of up to 73i cm⁻¹, which pushing the atoms that way didn't remove.", "The methods disagree on the spin of WCp⁺: the triplet is lower in B2GP-PLYP-D3(BJ), by up to 0.04 eV. The relaxed WCp⁺ is taken as the quintet in every method.", "The methods disagree on the spin of WCp⁻: the singlet is lower in B2GP-PLYP-D3(BJ), by up to 0.04 eV. The relaxed WCp⁻ is taken as the triplet in every method.", "The quintet of WCp⁻ lies too close to its triplet to be sure of its spin.", "The septet of WCp⁻ lies too close to its triplet to be sure of its spin.", "In the reference determinant of B2GP-PLYP-D3(BJ), WCp⁻ is a mixture of spins (⟨S²⟩ is 2.57, against 2.00 for a pure triplet), which makes B2GP-PLYP-D3(BJ) less sure.", "In the reference determinant of B2GP-PLYP-D3(BJ), WCpH⁻ at the neutral's structure is a mixture of spins (⟨S²⟩ is 1.05, against 0.75 for a pure doublet), which makes B2GP-PLYP-D3(BJ) less sure."]}, "run_times": ["search over shapes, conformers and spins, with the learned potential OrbMol-v2, 3 runs (2 to 12 atoms): 12 to 57 s each on 4 vCPUs (AMD EPYC).", "ωB97X-D3(BJ) relaxations of a neutral species, with its vibrations, and its single points in four functionals and with spin–orbit coupling, and its ions at that structure, its Hartree–Fock orbitals and its dipole in small fields, in PySCF, 2 runs (11 to 12 atoms): 2,002 to 2,011 s each on 8 vCPUs (AMD EPYC, Intel Xeon).", "CCSD(T) in a quadruple-zeta basis, in PySCF, 12 runs (11 to 12 atoms): 931 to 7,100 s each on 16 vCPUs (AMD EPYC, Intel Xeon).", "search over the ions' shapes, conformers and spins, with the learned potential OrbMol-v2, 3 runs (10 to 12 atoms): 28 to 93 s each on 4 vCPUs (AMD EPYC, Intel Xeon).", "ωB97X-D3(BJ) relaxations of a cation, with its vibrations, and its single points in four functionals and with spin–orbit coupling, in PySCF, 2 runs (11 to 12 atoms): 1,212 to 1,275 s each on 8 vCPUs (AMD EPYC).", "ωB97X-D3(BJ) relaxations of an anion, with its vibrations, and its single points in four functionals and with spin–orbit coupling, in PySCF, 2 runs (11 to 12 atoms): 2,818 to 3,289 s each on 8 vCPUs (AMD EPYC).", "ωB97X-D3(BJ) relaxations of a neutral species, with its vibrations, and its single points in four functionals and with spin–orbit coupling, and its ions at that structure, its Hartree–Fock orbitals and its dipole in small fields, in PySCF, 3 runs (1 to 10 atoms): 6 to 519 s each on 4 vCPUs (AMD EPYC).", "CCSD(T) in a quadruple-zeta basis, in PySCF, 6 runs (1 to 2 atoms): 4 to 96 s each on 4 vCPUs (AMD EPYC).", "ωB97X-D3(BJ) relaxations of a cation, with its vibrations, and its single points in four functionals and with spin–orbit coupling, in PySCF, 3 runs (1 to 10 atoms): 4 to 537 s each on 4 vCPUs (AMD EPYC).", "ωB97X-D3(BJ) relaxations of an anion, with its vibrations, and its single points in four functionals and with spin–orbit coupling, in PySCF, 3 runs (1 to 10 atoms): 4 to 441 s each on 4 vCPUs (AMD EPYC).", "CCSD(T) in a quadruple-zeta basis, in PySCF, 3 runs (10 atoms): 145 to 487 s each on 8 vCPUs (AMD EPYC, Intel Xeon)."]}